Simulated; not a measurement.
{"formula": "C6H4CuN6O2", "space_group": "P2_1/m", "property": "Bader charges", "method": {"name": "r²SCAN+rVV10, with Bader's analysis of the density", "program": "our DFT code", "known_error": "In our tests on over 100 crystals, our DFT code's and VASP's mean charges of an element differed by 0.01 e in the median, and by about 0.3 e at most, in perchlorates, where our DFT code's match a calculation with all the electrons."}, "notes": ["Sites are numbered by element in the order of the structure's list, and are given only where an element's atoms differ by 0.05 e or more.", "A Bader charge is not an oxidation state: in a salt it's usually smaller, and in an alloy it also counts how the atoms share the space.", "Our own script averages the atoms' charges, and gives any maximum of the density on a bond between two like atoms of a non-metal or metalloid to those atoms.", "The remaining notes are on the crystal's structure and ground state.", "Without a U, the gap in r²SCAN+rVV10 of a compound with moments on an open d shell can be several times too narrow.", "r²SCAN+rVV10 can choose the wrong magnetic order, or give one to a crystal that really has none."], "structure": {"cell": {"a": 5.594, "b": 6.753, "c": 11.638, "beta": 97.75}, "sites": [["Cu", "2e", 0.1129, 0.25, 0.2595], ["C", "2e", 0.5936, 0.25, 0.2067], ["C", "2e", 0.6599, 0.25, 0.3345], ["C", "4f", 0.0477, 0.6475, 0.166], ["C", "4f", 0.1791, 0.6474, 0.3618], ["O", "2e", 0.4934, 0.25, 0.3952], ["O", "2e", 0.8848, 0.25, 0.3736], ["N", "2e", 0.365, 0.25, 0.1567], ["N", "2e", 0.3704, 0.25, 0.0427], ["N", "2e", 0.5969, 0.25, 0.0244], ["N", "2e", 0.7415, 0.25, 0.1263], ["N", "4f", 0.1132, 0.547, 0.2635], ["H", "4f", -0.0079, 0.5647, 0.0876], ["H", "4f", 0.2329, 0.5641, 0.4403]], "relaxed_in": "r²SCAN+rVV10", "starting_structure": "a measured one from the Crystallography Open Database"}, "values": {"mean_charges_e": {"Cu": 1.18, "C": 0.85, "O": -1.23, "N": -0.73, "H": 0.15}, "charges_of_unlike_sites_e": {"C1": 1.03, "C2": 1.77, "C3": 0.59, "C4": 0.56, "N1": -0.8, "N2": -0.11, "N3": -0.11, "N4": -0.77, "N5": -1.31}, "mean_basin_volumes_Å3": {"Cu": 9.6, "C": 8.6, "O": 16.7, "N": 13.1, "H": 5.6}}, "ground_state": {"method": "r²SCAN+rVV10", "program": "our DFT code", "energy_above_hull_meV_per_atom": 302, "magnetic_order": "antiferromagnetic"}, "notes_on_the_results": {"notes": ["The basins leave out 10% of the cell, where the density is under 0.001 electrons per bohr³."]}, "run_times": {"this_property": ["Our DFT code, r²SCAN+rVV10 single point with Bader charges (76 atoms, 48 k-points, spin-polarised): 2.3 min on 16 vCPUs (AMD EPYC)."]}}